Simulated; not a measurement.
{"formula": "Pd3Ge", "space_group": "Pnma", "property": "relaxed structure and formation energy", "method": {"name": "r²SCAN", "program": "dft", "known_error": "On alloys and other crystals with few anions or none in our tests, it missed measured formation enthalpies by 0.05 eV per atom and volumes by 1.5% on average. Its competing phases and elements may have used one too. Put on one zero, their energies agreed within 0.13 meV per atom in nine of ten, but about one magnetic run in fifty ended in another state."}, "notes": ["A learned potential took the relaxation's first steps, and DFT finished it. No distortion of lower symmetry was looked for, except any that an order of spins or orbitals brings, so the crystal may be unstable against one.", "The hull is built from a list of measured and predicted phases of these elements, in the same method. Most of those were relaxed by a learned potential and then loosely by DFT, which in a few left the potential's cell as it was.", "In our tests the cohesive energies of 22 transition metals missed by 0.4 eV per atom on average, and a compound carries its elements' errors in proportion.", "The states at the Fermi level are averaged over about 0.1 eV.", "A label such as Pd1 counts that element's sites, in the structure's order.", "The formation energy is relative to fcc Pd (ferromagnetic in r²SCAN, unlike the real metal; the moments lower it by about 10 meV per atom) and diamond Ge."], "structure": {"cell": {"a": 5.777, "b": 7.744, "c": 5.418}, "sites": [["Pd", "4c", -0.0007, 0.25, 0.0775], ["Pd", "8d", 0.1875, 0.0423, 0.6882], ["Ge", "4c", 0.4115, 0.25, 0.979]], "relaxed_in": "r²SCAN", "before_relaxation": {"source": "a guess, made by putting other elements into another crystal's structure, and relaxing or resizing it with learned potentials", "space_group": "Pnma", "cell": {"a": 5.661, "b": 7.745, "c": 5.502}, "sites": [["Pd", "4c", 0.0024, 0.25, 0.0652], ["Pd", "8d", 0.1959, 0.0365, 0.698], ["Ge", "4c", 0.4332, 0.25, 0.9911]]}}, "values": {"formation_energy_eV_per_atom": -0.439, "energy_above_hull_meV_per_atom": 0, "cohesive_energy_eV_per_atom": 4.48, "band_gap_eV": 0.0, "states_at_fermi_level_per_eV_per_atom": 0.19, "unenhanced_sommerfeld_coefficient_mJ_per_K2_per_mol_of_atoms": 0.44, "density_g_per_cm3": 10.74, "volume_Å3_per_atom": 15.15, "magnetic_order": "none", "dimensions_of_bonding": 3, "is_polar": false, "nearest_neighbours_Å": {"Pd–Ge": 2.44}, "neighbours": {"Pd1": "2 Ge at 2.44 and 2.46 Å (115° apart) and 8 Pd (4 at 2.81, 2 at 2.87 and 2 at 2.96 Å)", "Pd2": "3 Ge (1 at 2.44 and 2 at 2.60 Å) and 9 Pd at 2.81 to 3.05 Å", "Ge": "8 Pd (3 at 2.44, 1 at 2.46 and 4 at 2.60 Å)"}, "shortest_distances_of_other_pairs_Å": {"Ge–Ge": 3.81}, "lowest_mixture_of_other_formulas": [{"formula": "Pd21Ge8", "space_group": "I4_1/a", "share_of_atoms": 0.763, "formation_energy_eV_per_atom": -0.468, "structure_is_from": "the Materials Project"}, {"formula": "Pd5Ge", "space_group": "C2/m", "share_of_atoms": 0.237, "formation_energy_eV_per_atom": -0.31, "structure_is_from": "the Materials Project"}], "energy_above_that_mixture_meV_per_atom": -9}, "notes_on_the_results": {"notes": ["Another structure of this formula, one built by analogy with a form of Pt₃Ge, in space group I4/mcm, lies 21 meV per atom above the crystal.", "No lower state came from starting with parallel spins.", "It has no gap, as the valence and conduction bands overlap, by at least 0.63 eV."]}, "run_times": {"relaxation_and_ground_state": ["The learned potential PET-MAD, first guess at the structure, which DFT may not use (16 atoms): 19 s on 4 vCPUs (AMD EPYC).", "r²SCAN single point, 2 runs (16 atoms): 19 s (36 k-points, spin-polarised) and 23 s (144 k-points, light settings) on 4 vCPUs (AMD EPYC).", "r²SCAN single point, 3 runs (16 atoms): from 12 s (144 k-points, spin-polarised, light settings) to 16 s (392 k-points) on 16 vCPUs (AMD EPYC), summing to 43 s.", "r²SCAN relaxation (16 atoms, 150 k-points, 6 steps): 27 s on 16 vCPUs (AMD EPYC).", "r²SCAN single point with band energies, 3 runs (16 atoms, 200 k-points): from 14 s (bands at 30 k-points) to 39 s (bands at 558 k-points) on 16 vCPUs (AMD EPYC), summing to 83 s.", "Together these used 45 vCPU-minutes."]}}